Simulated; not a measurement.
{"formula": "Zr2NiAl", "space_group": "P2_1/m", "property": "Bader charges", "method": {"name": "r²SCAN, with Bader's analysis of the density", "program": "our DFT code", "known_error": "In our tests on over 100 crystals, our DFT code's and VASP's mean charges of an element differed by 0.01 e in the median, and by about 0.3 e at most, in perchlorates, where our DFT code's match a calculation with all the electrons."}, "notes": ["Sites are numbered by element in the order of the structure's list, and are given only where an element's atoms differ by 0.05 e or more.", "A Bader charge is not an oxidation state: in a salt it's usually smaller, and in an alloy it also counts how the atoms share the space.", "Our own script averages the atoms' charges, and gives any maximum of the density on a bond between two like atoms of a non-metal or metalloid to those atoms.", "Electrons between the atoms, as in an electride, count as an atom's unless the density has a maximum there."], "structure": {"cell": {"a": 5.71, "b": 4.516, "c": 5.76, "beta": 108.03}, "sites": [["Zr", "2e", 0.1335, 0.25, 0.4271], ["Zr", "2e", 0.751, 0.25, 0.8728], ["Ni", "2e", 0.2448, 0.25, 0.8984], ["Al", "2e", 0.593, 0.25, 0.303]], "relaxed_in": "r²SCAN", "starting_structure": "a calculated one from the Alexandria database"}, "values": {"mean_charges_e": {"Zr": 1.05, "Ni": -1.76, "Al": -0.33}, "charges_of_unlike_sites_e": {"Zr1": 0.87, "Zr2": 1.22}, "mean_basin_volumes_Å3": {"Zr": 16.3, "Ni": 20.3, "Al": 17.7}}, "ground_state": {"method": "r²SCAN", "program": "our DFT code", "energy_above_hull_meV_per_atom": 74, "magnetic_order": "none"}, "run_times": {"this_property": ["Our DFT code, r²SCAN single point with Bader charges (8 atoms, 648 k-points): 16 s on 16 vCPUs (Intel Xeon)."]}}